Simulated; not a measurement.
{"formula": "SrCuF4", "space_group": "Cmc2_1", "property": "band gap and magnetic moments under pressure", "method": {"name": "r²SCAN, from cells of slightly less and more volume with the shape and atoms relaxed, at 0 K", "program": "dft", "known_error": "In our tests of r²SCAN on nine mostly stiff crystals without moments, the gap's dE/d ln V was on average 1.0 eV from the measured one and its dE/dP 7 meV per GPa, though a soft crystal's error per GPa can be many times that, and those tests say nothing of a magnet's slopes."}, "notes": ["The remaining notes are on the crystal's structure and ground state.", "r²SCAN can choose the wrong magnetic order, or give one to a crystal that really has none."], "caution": "The crystal's structure or ground state is in some doubt; see the notes after the results.", "structure": {"cell": {"a": 3.912, "b": 14.409, "c": 5.801}, "sites": [["Sr", "4a", 0, 0.1611, 0], ["Cu", "4a", 0, 0.4172, 0.0581], ["F", "4a", 0, 0.0812, 0.5852], ["F", "4a", 0, 0.3053, 0.2346], ["F", "4a", 0, 0.3242, 0.7627], ["F", "4a", 0, 0.4635, 0.4361]], "relaxed_in": "r²SCAN", "starting_structure": "a calculated one from the Open Quantum Materials Database"}, "values": {"gap_slope_with_pressure_meV_per_GPa": -37.3, "gap_slope_with_log_volume_eV": 2.6, "least_direct_gap_slope_with_log_volume_eV": 2.29, "log_moment_slope_with_log_volume": 0.07, "hydrostatic_bulk_modulus_GPa": 69.6}, "ground_state": {"method": "r²SCAN", "program": "dft", "energy_above_hull_meV_per_atom": 42, "band_gap_eV": 1.3, "magnetic_order": "antiferromagnetic"}, "notes_on_the_results": {"notes": ["With 2% less and more volume (steps of 0.02 in ln V), and the shape and atoms relaxed, in the same magnetic order, the pressure changes by +1.44 and −1.34 GPa, which is a bulk modulus of 69.6 GPa. Each 1% of volume changes a by 0.03%, b by 0.43% and c by 0.54%.", "The r²SCAN gap changes by −51 meV when squeezed and by +53 meV when stretched, so dE/d ln V is 2.60 eV and dE/dP is −37.3 meV per GPa.", "The least direct gap changes by −44 meV when squeezed and by +48 meV when stretched, so its dE/d ln V is 2.29 eV and its dE/dP is −33.0 meV per GPa.", "The integral of the spin density's size, which is 0.16 μB per atom, changes by −0.14% when squeezed and by +0.15% when stretched, so d ln m/d ln V is 0.07.", "The remaining notes are on the crystal's structure and ground state.", "The crystal's relaxation moved far from the starting structure.", "The crystal lies 42 meV per atom above another structure of this formula, a measured one (COD 1534089) in space group I4/mcm.", "Without a U, the gap in r²SCAN of a compound with moments on an open d shell can be several times too narrow."]}, "run_times": {"this_property": ["r²SCAN relaxation in a fixed cell, 9 runs (24 atoms, 120 k-points, spin-polarised): from 42 s (3 steps) to 2.4 min (5 steps) on 16 vCPUs, summing to 13 min.", "r²SCAN single point with band energies, 3 runs (24 atoms, 120 k-points, spin-polarised): from 56 s to 74 s (both of those: bands at 51 k-points) on 16 vCPUs (Intel Xeon), summing to 3.3 min.", "Together these used 4.4 vCPU-hours."]}}